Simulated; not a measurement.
{"guest": "I", "face": "θ-CuAl₂(001)", "about": "I in place of Al, from the face inwards. That bears on whether it gathers at the face of a growing film of CuAl2, or is buried in it. The face was cut from the crystal with a = 6.04, c = 4.87 Å, with Al outermost.", "method": "Plane-wave PAW DFT in VASP 6.6.1, with its usual datasets at 450 eV. rev-vdW-DF2 made the structures, from the proposals of the learned potential PET-MAD. RPBE, BEEF-vdW and r²SCAN+rVV10 are single points on those, with all lengths scaled to each one's own lattice. The face is an ideal one, in a small cell with no other defect, and energies are electronic unless they say otherwise. The slab is Al48Cu20, 11.9 Å thick with its lowest 24 atoms held, in a cell of 0.73 nm² by 25.7 Å. Its k-mesh is 3×3 for structures and 4×4 shifted for energies, which are extrapolated from a Gaussian smearing of 0.2 eV, and have a dipole correction. The slab's runs have no spin, and each state was tested for a magnet from one start in rev-vdW-DF2. Against rev-vdW-DF2's, lengths are +1.1% in RPBE, +0.4% in BEEF-vdW, -1.1% in r²SCAN+rVV10. The guest is counted from HI less ½ H2, in the gas, and the atom that it replaces from solid Al, which needn't be in equilibrium with this compound.", "search": "One Al atom was replaced in each of 3 of its planes. At each site, PET-MAD relaxed 32 starts up to 1.5 Å off the site, and DFT the lowest one or two that stayed within 2.4 Å of it and left the other atoms on theirs. Any structure in which whole planes of the film had slid was set aside, even if lower, since these values are for the unfaulted film. The guest may be lower between the atoms, on top of the face, or where a neighbour has filled the site, none of which is sought here, and nor is any barrier.", "known_errors": ["Our check against measurements, mostly quoted ones, had only lone atoms in pure metals, with no halogen and only two on a lattice site. It added the interstitials' zero-point energies. For the deepest H's energy against the enthalpy of solution in the bulk, in 14 cases (H), rev-vdW-DF2 was off by a mean 0.11 eV (24% of their mean size), and by 21% in the changes between them, which met our mark. The first figure is 42% in RPBE, 52% in BEEF-vdW and 23% in r²SCAN+rVV10. For the face's state against the deepest, beside the enthalpy of segregation, in 15 cases (C, S, Si and H), rev-vdW-DF2 was off by a mean 0.29 eV (23% of their mean size), and by 56% in the changes between them, which missed our mark. The first figure is 25% in RPBE, 25% in BEEF-vdW and 30% in r²SCAN+rVV10. Those on a lattice site were off by 0.70 eV (50%) and 0.75 eV (79%), against measurements that we had marked beforehand as weak.", "In random samples, the differences between a case's states and tops moved by a mean 0.01 eV (1% of their mean size) and at most 0.10 eV, in 174 cases, with two more k-points each way in rev-vdW-DF2. Lone atoms' formation energies then moved by a mean 0.01 eV (1% of their mean size) and at most 0.14 eV, in 171 cases. The Bader charges' grid wasn't tested.", "Our DFT code, a second code with its own datasets, differed on the energies between states and tops by a mean 0.02 eV (1% of their mean size) and at most 0.14 eV, in 122 cases, and in r²SCAN+rVV10 by a mean 0.02 eV (1% of their mean size) and at most 0.15 eV, in 122 cases. It didn't repeat the formation energies.", "On lattice sites, a larger slab moved those differences in rev-vdW-DF2 by a mean 0.11 eV (13% of their mean size) and at most 0.53 eV, in 18 cases, and the formation energies by a mean 0.09 eV (5% of their mean size) and at most 0.59 eV, in 20 cases.", "Between the atoms, a larger slab moved those differences in rev-vdW-DF2 by a mean 0.08 eV (4% of their mean size) and at most 0.37 eV, in 9 cases, and the formation energies by a mean 0.05 eV (4% of their mean size) and at most 0.20 eV, in 9 cases.", "With three times the starts, on the same potential, 1 of 119 states and 1 of 15 tops were new or over 0.05 eV lower."], "sites": [{"site_under_the_outermost_atoms_Å": 0.0, "outcome": "No minimum was found with the guest on that site. DFT's starts ended 2 with the guest over 2.4 Å from the site."}, {"site_under_the_outermost_atoms_Å": 2.3, "outcome": "No minimum was found with the guest on that site. DFT's starts ended 3 with one of the film's atoms moved by over 1.5 Å."}, {"site_under_the_outermost_atoms_Å": 4.7, "the_guest_lies": "in the site", "formation_energy_eV": {"rev-vdW-DF2": 2.13, "RPBE": 2.79, "BEEF-vdW": 2.48, "r²SCAN+rVV10": 2.84, "range": "0.71 eV, 28% of their mean size", "signs": "agree"}, "in_rev-vdW-DF2": {"move_off_the_site_Å": 0.21, "height_over_the_clean_face's_outermost_atoms_Å": -4.58, "nearest_neighbours_Å": {"Cu": [2.75, 2.75, 2.77, 2.77], "Al": [2.86, 3.13, 3.13, 3.17, 3.17, 3.17, 3.19, 3.19, 3.21]}, "bader_charge_e": -0.59, "largest_move_of_a_film_atom_Å": 0.33, "it_and_its_neighbours_Å": "I 0.00 0.00 -4.58; Cu 1.00 2.22 -5.86; Cu 1.00 -2.22 -5.86; Cu 1.06 2.23 -3.33; Cu 1.06 -2.23 -3.33; Al -2.86 0.00 -4.59; Al -1.15 1.41 -2.03; Al -1.15 -1.42 -2.03; Al 1.95 0.00 -2.09; Al -1.20 1.40 -7.16; Al -1.20 -1.40 -7.16; Al -1.18 -2.96 -4.60; Al -1.17 2.96 -4.60; Al 1.84 0.00 -7.20"}}], "doubts": ["Some of these results are doubtful; see the notes after them."], "notes_on_the_results": {"doubts": ["The state at 4.7 Å may be a magnet, as its test with spin gave no usable energy."]}, "run_times": ["rev-vdW-DF2 single points on a crystal at several volumes in VASP, 2 runs (1 to 6 atoms): 364 to 532 s each on 16 vCPUs (AMD EPYC).", "RPBE single points on a crystal at several volumes in VASP, 2 runs (1 to 6 atoms): 19 to 125 s each on 16 vCPUs (AMD EPYC).", "BEEF-vdW single points on a crystal at several volumes in VASP, 2 runs (1 to 6 atoms): 347 to 625 s each on 16 vCPUs (AMD EPYC).", "r²SCAN+rVV10 single points on a crystal at several volumes in VASP, 2 runs (1 to 6 atoms): 100 to 693 s each on 16 vCPUs (AMD EPYC).", "a search with the learned potential PET-MAD, 4 runs (68 atoms): 61 to 214 s each on 16 vCPUs (AMD EPYC, Intel Xeon).", "rev-vdW-DF2 relaxation of a slab in VASP, with the learned potential PET-MAD choosing the steps, 9 runs (68 atoms): 483 to 5,010 s each on 16 vCPUs (AMD EPYC, Intel Xeon).", "rev-vdW-DF2 single point on a slab in VASP, with Bader's charges by critic2, 2 runs (68 atoms): 421 to 443 s each on 16 vCPUs (AMD EPYC).", "RPBE, BEEF-vdW and r²SCAN+rVV10 single points on a slab in VASP, 2 runs (68 atoms): 2,288 to 3,690 s each on 16 vCPUs (AMD EPYC).", "rev-vdW-DF2 test for spin in VASP, 2 runs (68 atoms): 1,730 to 2,000 s each on 16 vCPUs (AMD EPYC, Intel Xeon).", "rev-vdW-DF2 relaxation of a molecule, and its single points in four functionals, in VASP, 2 runs (2 atoms): 132 to 291 s each on 16 vCPUs (AMD EPYC, Intel Xeon)."]}